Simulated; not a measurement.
{"formula": "Cs3Cd2PuBr9", "space_group": "P-3m1", "property": "band gap", "method": {"name": "HSE06, without phonons or spin–orbit coupling", "program": "dft", "known_error": "In our tests HSE06 left no gap in two magnets that are measured to have one of about 1 eV or more."}, "notes": ["The calculation keeps the crystal's symmetry, so it could miss a gap that needs orbitals or charges to order, or atoms to pair.", "The remaining notes are on the crystal's structure and ground state.", "A partly filled 5f shell has several states in r²SCAN, and a calculation can end in one that is up to 0.1 eV per atom above the lowest, with another gap and another ranking of the magnetic orders. In our tests, r²SCAN's volumes for metals with moments on plutonium ran from 6% too small to 10% too large. In our tests, r²SCAN put plutonium's dihalides, Pu₂Cl₅ and Pu₂Br₅ 50 to 150 meV per atom below mixtures of the metal and the trihalide. That is doubtful, since a study of the phase diagram of Pu and PuCl₃ found no lower chloride (Los Alamos report LADC-5728).", "The ground state's moments on plutonium are the spins alone, without the orbital moments that spin–orbit coupling brings. The real moments on plutonium, and their order, may be quite different, and in many such metals they vanish.", "DFT can miss strong correlation in the 5f bands of plutonium, so the real states at the Fermi level may be quite different.", "Without a U, r²SCAN+rVV10 can turn an insulating oxide or halide with moments into a metal.", "r²SCAN+rVV10 can give a metal moments that are too large, or that the real one lacks, and can choose the wrong order."], "caution": "The crystal's structure or ground state is in some doubt; see the notes after the results.", "structure": {"cell": {"a": 7.98, "c": 9.759}, "sites": [["Cs", "1a", 0, 0, 0], ["Cs", "2d", "1/3", "2/3", 0.3225], ["Cd", "2d", "1/3", "2/3", 0.8463], ["Pu", "1b", 0, 0, 0.5], ["Br", "3e", 0.5, 0, 0], ["Br", "6i", 0.1713, 0.8287, 0.6689]], "relaxed_in": "r²SCAN+rVV10", "starting_structure": "a calculated one from the Alexandria database"}, "values": {"band_gap_eV": 0.0}, "ground_state": {"method": "r²SCAN+rVV10", "program": "dft", "energy_above_hull_meV_per_atom": 55, "band_gap_eV": 0.0, "band_gap_with_spin_orbit_eV": 0.0, "magnetic_order": "antiferromagnetic"}, "notes_on_the_results": {"notes": ["The valence and conduction bands overlap, by at least 0.15 eV.", "The remaining notes are on the crystal's structure and ground state.", "In its magnetic order, a distortion shifts atoms by up to 0.02 Å, which is averaged out in the structure that is given."]}, "run_times": {"this_property": ["HSE06 single point with band energies, 2 runs (30 atoms, 9 k-points, bands at 11 k-points, spin-polarised): 83 min to 1.8 h each on 32 vCPUs (Intel Xeon).", "PBEsol+U single point, 3 runs (30 atoms, 4 k-points, spin-polarised): 1.7 to 4.4 min each on 4 vCPUs (Intel Xeon), summing to 8.8 min.", "PBEsol+U search for the lowest filling of the orbitals (30 atoms, 4 k-points, spin-polarised, light settings): 7.9 min on 16 vCPUs (Intel Xeon).", "Together these used 104 vCPU-hours."]}}